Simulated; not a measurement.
{"formula": "MgO", "space_group": "Fm-3m", "property": "point defect", "of": {"defect": "Cl on O's site"}, "method": {"name": "r²SCAN supercell at one k-point, searched from several starting structures in PBEsol, corrected for its size, and set against HSE06's band edges, with the energies of the states that are stable or nearly so from a larger supercell of 160 atoms", "program": "VASP 6.6.1, with our DFT code for the band edges and the permittivity, and pydefect 0.10.1 for the correction", "known_error": "Twenty donors' levels were 0.15 eV from measured ones on average, but the seven deeper than 0.1 eV were 0.4 off and the worst 1.4; formation energies were 0.5 eV off for Schottky and Frenkel pairs, nearly all in halides, and a like calculation of neutral oxygen vacancies was 0.8 eV off; those tests had no larger supercell."}, "notes": ["Charges from +1 to −1 were calculated, in a supercell of 78 atoms whose images lie 9.9 Å apart. There, at one mean-value k-point, away from Γ, VASP relaxed seven defect structures with PBEsol, and then, with r²SCAN, the best at each charge that the defect held. A relaxation stops, often at its first step in the second functional, once it is predicted to gain under 4 meV more in the first or 8 meV in the second, and that gain is counted. One that runs out of steps may have up to 50 meV left. The size correction (after Kumagai and Oba) uses a static permittivity of 9.8.", "A DX centre isn't ruled out, since the search has missed that deep state of charge −1 in other such donors. Only the nearest neighbours are listed, so longer bonds may be left out. HSE06 often makes so wide a gap too narrow, by a few tenths of an eV or, in the widest, by over 2 eV, so levels may lie further from one edge or both than is given, and one just inside the true gap may be missed. The edges' error also passes into the formation energies of charged states, and of those with a shallow or localised carrier.", "The remaining notes are on the crystal's structure and ground state.", "The gap in r²SCAN is typically 20 to 30% too narrow, by our tests."], "caution": "The crystal's structure or ground state is in some doubt; see the notes after the results.", "values": {"host_band_gap_eV": 6.54, "stable_charges": [1, 0], "further_charges_may_be_stable": true, "transition_levels": [{"charges": "+1/0", "above_valence_band_eV": 6.49, "below_conduction_band_eV": 0.05, "kind": "shallow donor"}], "formation_energy_with_fermi_level_at_valence_band_top_eV": {"+1": -1.49, "0": 5.0}, "formation_energy_with_fermi_level_in_mid_gap_eV": 1.78, "growth_for_these_energies": {"favours_the_defect": "most", "chemical_potentials_from_elements_at_0_K_eV": {"Cl": -3.25, "O": -5.95}, "in_equilibrium_with": ["elemental Mg", "solid MgCl₂ from the Materials Project"]}}, "structure": {"cell": {"a": 4.204}, "sites": [["Mg", "4a", 0, 0, 0], ["O", "4b", 0.5, 0.5, 0.5]], "relaxed_in": "r²SCAN", "starting_structure": "a measured one from the Crystallography Open Database"}, "ground_state": {"method": "r²SCAN", "program": "our DFT code", "energy_above_hull_meV_per_atom": 0, "magnetic_order": "none"}, "notes_on_the_results": {"notes": ["Aligned by the mean electrostatic potential, HSE06's valence-band top lies 0.84 eV below r²SCAN's, and its conduction-band bottom 0.04 eV above r²SCAN's, whose gap is 5.66 eV with the supercell's settings. Unless it is said below, a deep level stays put while those edges move, so its depth changes by that edge's shift.", "With r²SCAN, VASP also relaxed the states that are stable or nearly so in a larger supercell, of 160 atoms whose images lie 12.6 Å apart, and corrected them likewise. That changed their energies by −0.02 eV at +1. The results include those changes, while the structures and any other state's energy are the first cell's. Counting from the valence-band top, the first cell alone gave (+1/0) shallow, about 0.053 eV from the conduction-band bottom by a hydrogen-like model.", "The level (+1/0) is shallow: no deeper state of its electron was found by a search that began in PBEsol, and a hydrogen-like model with a calculated band mass of 0.37 free-electron masses binds it by roughly 0.053 eV.", "At a charge of +1, it has 6 Mg at 2.32 Å, where O had 6 Mg at 2.10 Å.", "Cl₂ and O₂ are taken as no richer than at 1000 K and 1 bar, and all else is at 0 K. With the Fermi level less than 1.49 eV above the valence-band top its energy is below zero, so it would form until it had pushed the Fermi level back.", "The remaining notes are on the crystal's structure and ground state.", "Learned potentials relaxed some other structures of this formula and put them higher, and DFT didn't calculate them, so one may still be lower."]}, "run_times": {"this_property": ["Our DFT code, r²SCAN single point (2 atoms, 8×8×8 k-mesh): 4 s on 4 vCPUs (Intel Xeon).", "Our DFT code, HSE06 single point (2 atoms, 7×7×7 k-mesh): 2 s on 16 vCPUs (Intel Xeon).", "Our DFT code, r²SCAN single point with band energies (2 atoms, 10×10×10 k-mesh, bands at 4 k-points): 6 s on 4 vCPUs (Intel Xeon).", "Our DFT code, r²SCAN DFPT Γ-point phonons, permittivity and Born charges with their ground state (2 atoms, 8×8×8 k-mesh, 8×8×8 k-mesh for the density and further k-points of its own for the field's response): 7 s on 4 vCPUs (Intel Xeon).", "pydefect, finite-size charge corrections, 7 runs: 2 to 3 s each on 4 vCPUs (AMD EPYC), summing to 18 s.", "Its runs, timed or not, include those on the perfect crystal, and any on an element, but not those behind its hull of competing phases."]}}